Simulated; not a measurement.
{"formula": "Mg3Ag3Ga8", "space_group": "Immm", "property": "optical response and colour of a metal", "method": {"name": "r²SCAN", "program": "dft", "known_error": "In our tests on 21 metals, its reflectance near 633 nm missed the measured one by 4 percentage points in the median, but by 19 to 28 in copper, TiN and AuAl₂, and in an earlier test by 38 in VN."}, "notes": ["The spectrum is that of independent particles, without local fields or spin–orbit coupling. The free electrons' damping isn't calculated, but taken as 0.1 eV. The transitions between bands are smeared by 0.1 eV, and their lifetimes, which would smooth peaks and dips, are left out.", "A reflectance is a flat surface's at normal incidence, and the colour is that of its mirror reflection in daylight. They and ε are means over polarisations. The film is free-standing and has that mean ε, and the sunlight is AM1.5G. The sphere is far smaller than the wavelength, and a value for a range is a mean over photon energy.", "r²SCAN puts the filled d bands of Ag too high, so any transitions from them begin too low, in a true metal by some tenths of an eV.", "The lowest plasmon is taken as the first energy at which ε₁ rises through zero with an ε₂ under 2, or under 5 if that zero is sharp. The strongest peak of energy loss can lie far higher. Over 8 eV ε₁ often grazes zero, so the plasmon can be many eV wide, and another zero could have counted. Its energy hasn't been tested against measurement."], "values": {"unscreened_plasma_energy_of_free_electrons_eV": 5.1, "least_unscreened_plasma_energy_over_polarisations_eV": 4.4, "polarisation_of_plasmon_and_onset": "along a", "lowest_plasmon_eV": 13.28, "interband_onset_eV": null, "reflectance_percent": {"450 nm": 72, "550 nm": 73, "633 nm": 71, "650 nm": 70}, "permittivity_at_633_nm": {"ε1": -13, "ε2": 43}, "interband_ε2": {"0.5 eV": 57, "0.75 eV": 52, "1 eV": 53, "1.25 eV": 48, "1.5 eV": 49, "2 eV": 42, "3 eV": 16, "5 eV": 3.6}, "plasmonic_quality_−ε1/ε2_at_633_nm": 0.3, "colour_CIELAB": {"L*": 88, "a*": -1, "b*": 0, "C*": 1}, "sunlight_absorbed_by_an_opaque_piece_percent": 30, "daylight_through_a_10_nm_film_percent": 10, "width_of_hyperbolic_range_eV": 0.0, "absorption_of_a_small_sphere_in_water_um2_per_um3": {"400 to 700 nm": 8.2, "700 to 1350 nm": 2.8}, "mean_interband_ε2_from_800_to_2500_nm": 51}, "structure": {"cell": {"a": 4.108, "b": 10.065, "c": 12.198}, "sites": [["Mg", "2a", 0, 0, 0], ["Mg", "4i", 0, 0, 0.3096], ["Ag", "2d", 0.5, 0, 0.5], ["Ag", "4h", 0, 0.1914, 0.5], ["Ga", "8l", 0, 0.2802, 0.1442], ["Ga", "8l", 0, 0.377, 0.3422]], "relaxed_in": "r²SCAN", "starting_structure": "a calculated one from the Alexandria database"}, "ground_state": {"method": "r²SCAN", "program": "dft", "energy_above_hull_meV_per_atom": 21, "magnetic_order": "none"}, "notes_on_the_results": {"notes": ["The free electrons' plasma energy is 5.10 eV (5.8 along a, 4.4 along b and 5.0 along c). The plasmon is given for light polarised along a, where the crystal conducts best. That polarisation's ε₁ first rises through zero at 1.13 eV, but with an ε₂ of 40 that is too damped to count as a plasmon. The lowest zero that is sharp, or has little loss, is the plasmon at 13.28 eV.", "For light polarised along a, the ε₂ of the transitions between bands is already over 1 at 0.3 eV, the lowest energy that is looked at, so no onset is given. A clear window, in which it stays under 1 just above the plasmon, is looked for only where the plasmon lies under 5 eV.", "At 633 nm, depending on the polarisation, it reflects 69% along a, 71% along b and 72% along c, a contrast of 3 points.", "The absorption of a small sphere of it in water has no strong, clear peak between 0.5 and 5 eV, but rises to 89 μm² per μm³ by 5 eV. The sphere's plasmon needs ε₁ near −3.5 and a small ε₂.", "From 0.66 eV to 1.74 eV, ε₁ is negative for one polarisation and positive for another. But to count as hyperbolic it has to be larger in size than ε₂ in both, and no such range is 0.05 eV wide. Within that stretch it comes nearest at 1.27 eV, where ε is 3.5 + 41i along a, 24 + 58i along b and −20 + 48i along c."]}, "run_times": {"this_property": ["r²SCAN single point with independent-particle optics (14 atoms, 288 k-points, 144-point k-mesh for the optics, 171 bands, k·p interpolation between the k-points): 2.5 min on 4 vCPUs (AMD EPYC)."]}}